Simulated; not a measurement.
{"formula": "BaSrBr4", "space_group": "R-3m", "property": "refractive index and optical absorption", "method": {"name": "r²SCAN+rVV10 by independent particles, moved to HSE06's gap, without excitons, local fields, phonons or spin–orbit coupling", "program": "dft", "known_error": "In our tests on 54 crystals with direct gaps over 1.2 eV, it missed the refractive index measured below the gap by 3% on average, while Abbe numbers were about a quarter too high, and absorption near the edge was often only half the measured."}, "notes": ["The onsets rest on HSE06's gap, which is too narrow in such halides, and leave out excitons, which lower a real edge and so take back part of that error. In our tests on five, that gap lay from 1.5 eV under the measured edge of absorption to 0.3 above it.", "Coordinates of k are in the reciprocal axes of the conventional cell.", "The remaining notes are on the crystal's structure and ground state.", "The gap of a halide in r²SCAN+rVV10 is typically 25 to 35% too narrow, by our tests."], "structure": {"cell": {"a": 5.318, "c": 25.943}, "sites": [["Ba", "3a", 0, 0, 0], ["Sr", "3b", 0, 0, 0.5], ["Br", "6c", 0, 0, 0.1284], ["Br", "6c", 0, 0, 0.3784]], "relaxed_in": "r²SCAN+rVV10", "starting_structure": "a calculated one from the Alexandria database"}, "values": {"refractive_index_at_long_wavelengths": 1.79, "electronic_permittivity": 3.2, "refractive_index_at_589_nm": 1.82, "birefringence_at_long_wavelengths": 0.001, "birefringence_at_589_nm": 0.001, "abbe_number": 36, "onset_of_direct_absorption_at_1_per_μm_eV": 6.02, "onset_above_band_gap_eV": 0.48, "onset_of_direct_absorption_at_10_per_μm_eV": 6.37, "direct_absorption_at_589_nm_per_μm": 0, "efficiency_of_an_ideal_solar_cell_0.5_μm_thick_by_direct_absorption_percent": 0.0}, "ground_state": {"method": "r²SCAN+rVV10", "program": "dft", "energy_above_hull_meV_per_atom": 30, "magnetic_order": "none"}, "notes_on_the_results": {"notes": ["Every transition is moved up by 0.75 eV, which makes the least direct gap 5.70 eV, as in HSE06. The band gap in HSE06 is 5.54 eV, and without phonons nothing is absorbed between the two.", "The transition across r²SCAN+rVV10's least direct gap, at the zone-boundary point k = (0, 0.5, 1), is forbidden or nearly so: its Kane energy 2|p|²/m is under 0.01 eV. The first transition at that point whose mean Kane energy is 1 eV or more lies 1.50 eV higher.", "Direct absorption that is under 1 per μm, but can still matter in a thick piece, begins at the least direct gap of 5.70 eV.", "The polarisations' onsets lie close together: their spread, from where one reaches 1 per μm to where all do, is 0.01 eV.", "Up to 13 eV, the mean ε₂, smoothed by 0.1 eV, has peaks of 8.6 at 7.7 eV, 6.6 at 8.3 eV and 4.7 at 10.0 eV."]}, "run_times": {"this_property": ["HSE06 single point with band energies (6 atoms, 36 k-points, bands at 1 k-point): 6 s on 16 vCPUs (Intel Xeon).", "r²SCAN+rVV10 single point with independent-particle optics (6 atoms, 108 k-points, 71 bands, k·p interpolation between the k-points): 34 s on 4 vCPUs (Intel Xeon).", "r²SCAN+rVV10 single point with independent-particle optics (6 atoms, 108 k-points, 1 k-point for the optics, 30 empty bands): 15 s on 4 vCPUs (Intel Xeon).", "Together these used 4.9 vCPU-minutes."]}}